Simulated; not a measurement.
{"formula": "Y6CuS4", "space_group": "Cmcm", "property": "optical response and colour of a metal", "method": {"name": "r²SCAN", "program": "dft", "known_error": "In our tests on 21 metals, its reflectance near 633 nm missed the measured one by 4 percentage points in the median, but by 19 to 28 in copper, TiN and AuAl₂, and in an earlier test by 38 in VN."}, "notes": ["The spectrum is that of independent particles, without local fields or spin–orbit coupling. The free electrons' damping isn't calculated, but taken as 0.1 eV. The transitions between bands are smeared by 0.1 eV, and their lifetimes, which would smooth peaks and dips, are left out.", "A reflectance is a flat surface's at normal incidence, and the colour is that of its mirror reflection in daylight. They and ε are means over polarisations. The film is free-standing and has that mean ε, and the sunlight is AM1.5G. The sphere is far smaller than the wavelength, and a value for a range is a mean over photon energy.", "The lowest plasmon is taken as the first energy at which ε₁ rises through zero with an ε₂ under 2, or under 5 if that zero is sharp. The strongest peak of energy loss can lie far higher. Over 8 eV ε₁ often grazes zero, so the plasmon can be many eV wide, and another zero could have counted. Its energy hasn't been tested against measurement."], "values": {"unscreened_plasma_energy_of_free_electrons_eV": 2.56, "least_unscreened_plasma_energy_over_polarisations_eV": 2.01, "polarisation_of_plasmon_and_onset": "along a", "lowest_plasmon_eV": 15.15, "interband_onset_eV": null, "reflectance_percent": {"450 nm": 29, "550 nm": 46, "633 nm": 58, "650 nm": 60}, "permittivity_at_633_nm": {"ε1": -5.8, "ε2": 8.2}, "interband_ε2": {"0.5 eV": 58, "0.75 eV": 31, "1 eV": 25, "1.25 eV": 23, "1.5 eV": 20, "2 eV": 7.6, "3 eV": 4.9, "5 eV": 4.5}, "plasmonic_quality_−ε1/ε2_at_633_nm": 0.71, "colour_CIELAB": {"L*": 74, "a*": 6, "b*": 20, "C*": 21}, "sunlight_absorbed_by_an_opaque_piece_percent": 46, "daylight_through_a_10_nm_film_percent": 54, "width_of_hyperbolic_range_eV": 0.0, "absorption_of_a_small_sphere_in_water_um2_per_um3": {"400 to 700 nm": 34, "700 to 1350 nm": 7.1}, "mean_interband_ε2_from_800_to_2500_nm": 29}, "structure": {"cell": {"a": 3.886, "b": 12.807, "c": 20.106}, "sites": [["Y", "4a", 0, 0, 0], ["Y", "4c", 0, 0.1727, 0.25], ["Y", "8f", 0, 0.2738, 0.5872], ["Y", "8f", 0, 0.449, 0.1646], ["Cu", "4c", 0, 0.8396, 0.25], ["S", "8f", 0, 0.0881, 0.1233], ["S", "8f", 0, 0.3607, 0.0394]], "relaxed_in": "r²SCAN", "starting_structure": "a guess, made by putting other elements into another crystal's structure, and relaxing or resizing it with learned potentials"}, "ground_state": {"method": "r²SCAN", "program": "dft", "energy_above_hull_meV_per_atom": 0, "magnetic_order": "none"}, "notes_on_the_results": {"notes": ["The free electrons' plasma energy is 2.56 eV (3.0 along a, 2.6 along b and 2.0 along c). The plasmon is given for light polarised along a, where the crystal conducts best. That polarisation's ε₁ first rises through zero at 2.70 eV, but with an ε₂ of 4.2 that is too damped to count as a plasmon. With such a loss a zero counts only if its width is under a fifth of its energy, and this one's width is 1.50 eV. The lowest zero that is sharp, or has little loss, is the plasmon at 15.15 eV.", "For light polarised along a, the ε₂ of the transitions between bands is already over 1 at 0.3 eV, the lowest energy that is looked at, so no onset is given. A clear window, in which it stays under 1 just above the plasmon, is looked for only where the plasmon lies under 5 eV.", "At 633 nm, depending on the polarisation, it reflects 60% along a, 54% along b and 61% along c, a contrast of 7 points.", "Between 0.5 and 5 eV, a small sphere of it in water absorbs with its most prominent peak at 2.32 eV, where its cross-section for each volume is 43 μm² per μm³ and ε is −2.4 + 4.7i for the polarisation that absorbs most. The sphere's plasmon needs ε₁ near −3.5 and a small ε₂.", "From 0.79 eV to 1.41 eV, ε₁ is negative for one polarisation and positive for another, and that is the widest of several such stretches. But to count as hyperbolic it has to be larger in size than ε₂ in both, and no such range is 0.05 eV wide. Within that stretch it comes nearest at 1.12 eV, where ε is −12 + 22i along a, −11 + 26i along b and 9.6 + 24i along c."]}, "run_times": {"this_property": ["r²SCAN single point with independent-particle optics (22 atoms, 160 k-points, 312 bands, k·p interpolation between the k-points): 3.1 min on 16 vCPUs (AMD EPYC)."]}}